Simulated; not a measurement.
{"reaction": "Bi(nPr)3 → Bi(nPr)2 + nPr", "what": "Loss of nPr from tripropylbismuth as a radical, in the gas", "ligands": {"nPr": "propyl"}, "about": "Each species is calculated as one uncharged molecule in vacuum, in its lowest form found, whatever its form in a real solid, liquid or vapour. Molecules are chosen to fill series, and some have never been made.", "series": ["Loss of nPr from M(nPr)3 as a radical, in the gas", "Loss of X from BiX3 as a radical, in the gas", "Loss of nPr from Bi(nPr)Z2 as a radical, in the gas"], "method": {"program": "The DFT code, in Gaussian basis sets, with all electrons and scalar relativity (X2C).", "structures": "Shapes, conformers and spins were searched with the learned potential OrbMol-v2. The lowest few of each spin were then relaxed in PBE0-D3(BJ), which also gave the harmonic vibrations. That used x2c-TZVPPall on C and H, and the energies' basis on other atoms.", "energies": "Single points on those structures, each with a search for lower electronic states, in x2c-TZVPPall (quadruple zeta from K on) with added diffuse functions, and with no counterpoise correction. Open shells are unrestricted, and so is a singlet where that lowers it. Each species has the spin that is lowest in ωB97M-V, which is the main method. ωB97M(2) is a double hybrid.", "CCSD(T)": "On restricted Hartree–Fock orbitals, in x2c-TZVPPall, plus MP2's change on going to x2c-QZVPPall with added diffuse functions. Hf to Hg instead have cc-pwCVTZ-PP and cc-pwCVQZ-PP, with core potentials. The valence is correlated, with any shells just under it, and the rest is frozen. It isn't extrapolated to a complete basis.", "thermal_terms": "An ideal gas at 1 bar, of rigid rotors with PBE0-D3(BJ)'s unscaled harmonic vibrations. The entropy of modes under about 100 cm⁻¹ is damped by Grimme's formula. Only one conformer counts, so entropies and free energies of floppy molecules are rough. All the methods share these terms, and the spin–orbit shift.", "charges_and_bond_orders": "Intrinsic charges and spin populations come from the DFT code's own form of intrinsic atomic orbitals, and bond orders are Wiberg–Mayer indices in similar orbitals.", "spin_orbit_coupling": "Its shift is that of self-consistent two-component PBE0, in a triple-zeta basis with spin–orbit core potentials on heavy atoms. A light degenerate radical has its first-order lowering instead, and a free F, Cl or Br atom has its hydride's shift plus that lowering (an atom's from the DFT code's built-in PBE atom)."}, "check_against_measurements": "This reaction counts as unchecked, as the check had too few cases like it. On 36 measured main-group bond enthalpies (nearly all to H, halogens or alkyls, and none of them to Ga or In), ωB97M-V is off by a mean of 10 kJ/mol (3.1%), and passes the marks that were set beforehand.", "check_of_the_search": "Of 139 random reactions that were searched again, with 2.5 times the effort and other random starts, 0 of 263 species and 2 of 32 saddles came out over 4 kJ/mol lower. The largest fall in a barrier was 41 kJ/mol (13%). The reaction enthalpies moved by a mean of 0.1 kJ/mol (0.04%). That leaves out 1 whose repeat hadn't ended.", "products_less_reactants": {"enthalpy_at_298_K_kJ_per_mol": {"ωB97M-V": 201.0, "PBE0-D3(BJ)": 196.5, "r²SCAN-D4": 181.1, "ωB97M(2)": 210.1, "CCSD(T)": 207.6}, "agreement": "The 5 values agree on its sign. They span 29 kJ/mol, or 14% of ωB97M-V's.", "its_parts_kJ_per_mol": {"ωB97M-V electronic energy": 222.8, "spin–orbit shift": -9.1, "PBE0-D3(BJ) zero-point energy": -14.5, "heating to 298 K": 1.8}, "PBE0-D3(BJ)_entropy_at_298_K_J_per_mol_K": 204, "ωB97M-V_Gibbs_energy_at_1_bar_kJ_per_mol": {"298 K": 140, "500 K": 97, "700 K": 54}, "D3(BJ)_dispersion's_part_of_PBE0's_value_kJ_per_mol": 14.6}, "the_broken_bond_in_PBE0-D3(BJ)": {"ligand": "nPr", "distances_Å": {"Bi–C": 2.268}, "bond_order": 0.92, "relaxed_force_constant_N_per_m": 170, "ligand's_intrinsic_charge_e": -0.22, "ligand's_Bader_charge_e": -0.3, "electronic_energy_to_part_the_unrelaxed_fragments_kJ_per_mol": 252, "their_relaxation_afterwards_kJ_per_mol": {"the rest": -4, "the ligand": -30}}, "ceilings_on_the_rate": {"method": "A rough ceiling, as no path was searched: the equilibrium constant, times the rate at which the two products would rejoin if every collision of hard spheres 5 Å across did so, and at most kT/h. A barrier to rejoining, a change of spin or the need to line up makes the real rate lower, perhaps by powers of ten. It's the forward rate alone, in the high-pressure limit, so a small molecule at a reactor's pressure can be far slower, and a surface far faster. The rates aren't checked against measurements, and an error of 10 kJ/mol changes one 8-fold at 300 °C. The methods share their entropies, whose error can be tenfold too, and isn't in the spread.", "200 °C": {"log10_of_the_rate_per_s": {"ωB97M-V": -1.5, "PBE0-D3(BJ)": -1.0, "r²SCAN-D4": 0.7, "ωB97M(2)": -2.5, "CCSD(T)": -2.3}, "spread_across_methods_in_powers_of_ten": 3.2, "in_ωB97M-V": {"set_by": "the products' parting", "ΔH_kJ_per_mol": 200, "log10_of_the_prefactor_of_exp(−ΔH/RT)_per_s": 20.6}}, "300 °C": {"log10_of_the_rate_per_s": {"ωB97M-V": 2.4, "PBE0-D3(BJ)": 2.8, "r²SCAN-D4": 4.2, "ωB97M(2)": 1.5, "CCSD(T)": 1.8}, "spread_across_methods_in_powers_of_ten": 2.6, "in_ωB97M-V": {"set_by": "the products' parting", "ΔH_kJ_per_mol": 199, "log10_of_the_prefactor_of_exp(−ΔH/RT)_per_s": 20.5}}, "400 °C": {"log10_of_the_rate_per_s": {"ωB97M-V": 5.1, "PBE0-D3(BJ)": 5.5, "r²SCAN-D4": 6.6, "ωB97M(2)": 4.4, "CCSD(T)": 4.6}, "spread_across_methods_in_powers_of_ten": 2.2, "in_ωB97M-V": {"set_by": "the products' parting", "ΔH_kJ_per_mol": 198, "log10_of_the_prefactor_of_exp(−ΔH/RT)_per_s": 20.5}}}, "species": [{"species": "Bi(nPr)3", "name": "tripropylbismuth", "formula": "C9H21Bi", "spin": "singlet", "starts_relaxed": {"by the learned potential": 56, "by DFT, until clearly higher": 2}, "in_PBE0-D3(BJ)": {"bonds_to_the_centre": [{"ligand": "nPr", "count": 3, "distances_Å": {"Bi–C": 2.268}, "bond_order": 0.92, "relaxed_force_constant_N_per_m": 170, "ligand's_intrinsic_charge_e": -0.22}], "angles_degrees": {"C–Bi–C": [94]}, "centre's_charge_e": {"intrinsic": 0.66, "Bader": 0.89}, "dipole_moment_D": 0.14, "highest_filled_level_eV": -6.27, "orbital_gap_eV": 6.07, "zero_point_energy_kJ_per_mol": 735.1, "entropy_at_298_K_J_per_mol_K": 529, "strongest_harmonic_infrared_bands_[cm⁻¹,km/mol]": [[1090, 26], [1160, 29], [3038, 121], [3056, 99], [3115, 259]], "atoms_Å": "Bi 0.000 0.000 0.000; C -3.630 1.892 -2.160; C -2.786 1.216 -1.088; C -1.350 1.003 -1.522; H -3.221 2.872 -2.418; H -3.652 1.294 -3.074; H -4.661 2.036 -1.828; H -2.813 1.819 -0.176; H -3.241 0.256 -0.826; H -1.297 0.382 -2.420; H -0.867 1.953 -1.765; C -0.795 3.669 2.641; C -0.343 2.782 1.490; C -0.677 1.319 1.709; H -1.876 3.600 2.784; H -0.547 4.718 2.463; H -0.320 3.366 3.577; H 0.736 2.900 1.346; H -0.809 3.133 0.563; H -1.753 1.167 1.822; H -0.194 0.935 2.611; C -2.792 -3.622 -0.390; C -1.794 -2.520 -0.714; C -1.486 -1.637 0.480; H -3.001 -4.245 -1.263; H -2.412 -4.272 0.402; H -3.738 -3.201 -0.044; H -0.870 -2.969 -1.093; H -2.187 -1.910 -1.534; H -1.056 -2.218 1.300; H -2.387 -1.150 0.859"}}, {"species": "Bi(nPr)2", "name": "dipropylbismuth", "formula": "C6H14Bi", "spin": "doublet", "⟨S²⟩_in_ωB97M-V": 0.753, "starts_relaxed": {"by the learned potential": 44, "by DFT, until clearly higher": 3}, "in_PBE0-D3(BJ)": {"bonds_to_the_centre": [{"ligand": "nPr", "count": 2, "distances_Å": {"Bi–C": 2.276}, "bond_order": 0.94, "relaxed_force_constant_N_per_m": 163, "ligand's_intrinsic_charge_e": -0.2}], "angles_degrees": {"C–Bi–C": [93]}, "centre's_charge_e": {"intrinsic": 0.4, "Bader": 0.58}, "centre's_intrinsic_spin_population": 1.03, "dipole_moment_D": 0.51, "highest_filled_level_eV": -5.28, "orbital_gap_eV": 2.99, "zero_point_energy_kJ_per_mol": 489.0, "entropy_at_298_K_J_per_mol_K": 446, "strongest_harmonic_infrared_bands_[cm⁻¹,km/mol]": [[3037, 64], [3055, 36], [3102, 38], [3115, 105], [3120, 34]], "atoms_Å": "Bi 0.000 0.000 0.000; C 0.113 3.627 0.128; C -0.901 2.934 1.022; C -1.487 1.673 0.415; H -0.329 3.886 -0.837; H 0.486 4.546 0.584; H 0.973 2.981 -0.071; H -0.439 2.704 1.987; H -1.715 3.634 1.245; H -2.246 1.234 1.067; H -1.964 1.882 -0.546; C 0.693 0.146 4.545; C 0.030 -0.051 3.190; C 0.979 0.205 2.033; H 1.064 1.168 4.652; H 1.545 -0.527 4.665; H -0.004 -0.045 5.365; H -0.368 -1.069 3.122; H -0.836 0.614 3.114; H 1.396 1.214 2.081; H 1.818 -0.495 2.046"}}, {"species": "nPr", "name": "propyl radical", "formula": "C3H7", "smiles": "[CH2]CC", "spin": "doublet", "⟨S²⟩_in_ωB97M-V": 0.753}], "run_times": ["search over shapes, conformers and spins, with the learned potential OrbMol-v2, 3 runs (10 to 31 atoms): 22 to 188 s each on 4 vCPUs (AMD EPYC, Intel Xeon).", "PBE0-D3(BJ) relaxations and vibrations, in the DFT code (31 atoms): 432 s on 16 vCPUs (AMD EPYC).", "single points in four functionals, with PBE0's charges and bond orders, in the DFT code (31 atoms): 198 s on 16 vCPUs (AMD EPYC).", "PBE0-D3(BJ) relaxations and vibrations, in the DFT code (21 atoms): 785 s on 8 vCPUs (AMD EPYC).", "single points in four functionals, with PBE0's charges and bond orders, in the DFT code (21 atoms): 185 s on 8 vCPUs (AMD EPYC).", "PBE0-D3(BJ) relaxations and vibrations, in the DFT code (10 atoms): 15 s on 4 vCPUs (AMD EPYC).", "single points in four functionals, with PBE0's charges and bond orders, in the DFT code (10 atoms): 35 s on 4 vCPUs (AMD EPYC).", "PBE0 single points without and with spin–orbit coupling, in the DFT code, 2 runs (21 to 31 atoms): 35 to 40 s each on 8 vCPUs (AMD EPYC).", "CCSD(T) in a triple-zeta basis, and MP2 in a quadruple-zeta one, in the DFT code, 2 runs (21 to 31 atoms): 42 to 48 s each on one H200.", "PBE0 single points without and with spin–orbit coupling, in the DFT code (10 atoms): 13 s on 4 vCPUs (AMD EPYC).", "CCSD(T) in a triple-zeta basis, and MP2 in a quadruple-zeta one, in the DFT code (10 atoms): 22 s on 8 vCPUs (AMD EPYC).", "PBE0-D3(BJ) single points of the two unrelaxed fragments, in the DFT code (21 atoms): 12 s on 8 vCPUs (AMD EPYC)."]}